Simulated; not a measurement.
{"formula": "Tl2WBr4Cl2", "space_group": "C2/m", "property": "relaxed structure and formation energy", "method": {"name": "r²SCAN+U+rVV10 (U = 3 eV on W)", "program": "dft", "known_error": "On oxides and halides with a U in our tests, it missed measured formation enthalpies by 0.03 eV per atom and volumes by 2% on average. Its competing phases and elements may have used any of our builds. Put on one zero, their energies agreed within 0.13 meV per atom in nine of ten, but about one magnetic run in fifty ended in another state."}, "notes": ["A learned potential took the relaxation's first steps, and DFT finished it. No distortion of lower symmetry was looked for, except any that an order of spins or orbitals brings, so the crystal may be unstable against one.", "The values with spin–orbit coupling rest on a further run, with no atom moved and the spins started along c. All the others leave it out.", "The hull is built from a list of measured and predicted phases of these elements, in the same method. Most of those were relaxed by a learned potential and then loosely by DFT, which in a few left the potential's cell as it was.", "The energies of the metals with a U, and of O₂, F₂ and Cl₂, each have a shift that is fitted to measured formation enthalpies.", "A label such as Br1 counts that element's sites, in the structure's order.", "The formation energy is relative to hcp Tl, W's fitted energy, solid Br₂ and Cl₂'s fitted energy.", "Our list of phases has no other structure of this formula, so none was compared.", "Its gap is called direct or indirect in the zone of the magnetic cell, which is twice as large as the crystal's primitive cell and folds its bands.", "The formation energy isn't corrected for spin–orbit coupling.", "The magnetic orders were compared without spin–orbit coupling, which is strong on W, and can change which is lowest.", "r²SCAN+U+rVV10 can choose the wrong magnetic order, or give one to a crystal that really has none.", "With a U, an order of the d orbitals can distort a crystal far more than it really does."], "caution": "Some of these results are doubtful; see the notes after them.", "values": {"formation_energy_eV_per_atom": -0.931, "energy_above_hull_meV_per_atom": 0, "band_gap_eV": 1.23, "gap_is_direct": false, "least_direct_gap_eV": 1.56, "density_g_per_cm3": 6.26, "volume_Å3_per_atom": 28.96, "magnetic_order": "antiferromagnetic", "kind_of_order_is_decided_in_this_method": true, "net_moment_μB_per_formula_unit": 0.0, "band_gap_with_spin_orbit_eV": 1.24, "dimensions_of_bonding": 3, "is_polar": false, "nearest_neighbours_Å": {"W–Cl": 2.37, "W–Br": 2.53, "Tl–Cl": 3.33}, "neighbours": {"Tl": "2 Cl at 3.33 Å and 6 Br (2 at 3.46 and 4 at 3.47 Å) [2 more Br at 3.82 Å]", "W": "2 Cl at 2.37 Å and 4 Br (2 at 2.53 and 2 at 2.59 Å) [WCl₂Br₄ octahedron]", "Br1": "1 W at 2.59 Å and 4 Tl at 3.47 Å", "Br2": "1 W at 2.53 Å and 2 Tl at 3.46 Å", "Cl": "1 W at 2.37 Å and 2 Tl at 3.33 Å"}, "lowest_mixture_of_other_formulas": [{"formula": "Tl2WBr6", "space_group": "I4/m", "share_of_atoms": 0.667, "formation_energy_eV_per_atom": -0.8, "structure_is_from": "our own calculations"}, {"formula": "Tl2WCl6", "space_group": "Fm-3m", "share_of_atoms": 0.333, "formation_energy_eV_per_atom": -1.171, "structure_is_from": "the Materials Project"}], "energy_above_that_mixture_meV_per_atom": -7}, "structure": {"cell": {"a": 10.077, "b": 10.883, "c": 6.912, "beta": 136.54}, "sites": [["Tl", "4h", 0, 0.2631, 0.5], ["W", "2a", 0, 0, 0], ["Br", "4g", 0, 0.2382, 0], ["Br", "4i", 0.2021, 0, 0.9082], ["Cl", "4i", 0.2859, 0, 0.4904]], "relaxed_in": "r²SCAN+U+rVV10 (U = 3 eV on W)", "before_relaxation": {"source": "a calculated one from the Alexandria database", "space_group": "C2/m", "cell": {"a": 12.432, "b": 7.544, "c": 7.642, "beta": 127.57}, "sites": [["Tl", "4i", 0.2501, 0, 0.7425], ["W", "2a", 0, 0, 0], ["Br", "8j", 0.0309, 0.2396, 0.7962], ["Cl", "4i", 0.2367, 0, 0.2883]]}}, "notes_on_the_results": {"notes": ["Through its 6 Br and 2 Cl, Tl shares edges with 6 Tl and 4 W, and corners with 4 Tl. Through its 4 Br and 2 Cl, W shares edges with 8 Tl.", "Occupations of the d shells' natural orbitals, out of 1 for each spin, with U = 3 eV on W: W, majority 0.99 × 2, 0.45, 0.40, 0.26 and minority 0.39, 0.36, 0.19, 0.14, 0.13.", "The electrons with a U may settle in several states, and this is the lowest that a search found in this cell. The orbitals with a U have less symmetry than the starting structure, and the atoms were free to follow.", "The gap in r²SCAN+U+rVV10 may be too narrow, but a U on Mo or W can also open a gap in a crystal that is really a metal."]}, "run_times": {"relaxation_and_ground_state": ["The learned potential PET-MAD, first guess at the structure, which DFT may not use (9 atoms): 13 s on 4 vCPUs (AMD EPYC).", "r²SCAN+U+rVV10 single point, 8 runs (9 atoms): from 7 s (36 k-points, light settings) to 22 s (36 k-points, spin-polarised, light settings) on 4 vCPUs (Intel Xeon), summing to 2.0 min.", "r²SCAN+U+rVV10 single point, 19 runs (spin-polarised): from 5 s (18 atoms, 18 k-points, light settings) to 21 s (18 atoms, 24 k-points, light settings) on 16 vCPUs, summing to 3.0 min.", "r²SCAN+U+rVV10 search for the lowest filling of the orbitals, 3 runs (spin-polarised, light settings): from 3.2 min (9 atoms, 2×2×2 k-mesh) to 4.6 min (18 atoms, 9 k-points) on 4 vCPUs (Intel Xeon), summing to 11 min.", "r²SCAN+U+rVV10 relaxation, 9 runs (spin-polarised): from 14 s (9 atoms, 144 k-points, 2 steps) to 2.1 min (18 atoms, 72 k-points, 9 steps) on 16 vCPUs (Intel Xeon), summing to 6.9 min.", "r²SCAN+U+rVV10 single point with band energies, 3 runs (18 atoms, spin-polarised): from 9 s (18 k-points, bands at 12 k-points) to 49 s (72 k-points, bands at 82 k-points) on 16 vCPUs (Intel Xeon), summing to 94 s.", "r²SCAN+U+rVV10+SOC single point with band energies (18 atoms, 18 k-points, bands at 12 k-points): 52 s on 16 vCPUs (Intel Xeon).", "Together these used 4.2 vCPU-hours."]}}